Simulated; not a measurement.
{"formula": "AgCrTaS4", "space_group": "Imma", "property": "band gap", "method": {"name": "HSE06, without phonons or spin–orbit coupling", "program": "dft", "known_error": "In our tests HSE06 left no gap in two magnets that are measured to have one of about 1 eV or more."}, "notes": ["The calculation keeps the crystal's symmetry, so it could miss a gap that needs orbitals or charges to order, or atoms to pair.", "Spin–orbit coupling, which is left out, can open a gap in a partly filled 4d or 5d shell.", "The remaining notes are on the crystal's structure and ground state.", "Without a U, r²SCAN can turn an insulating sulfide or selenide with moments into a metal, as r²SCAN did GaV₄S₈ in our tests, though most such metals had no gap in HSE06 either.", "r²SCAN can give a metal moments that are too large, or that the real one lacks, and can choose the wrong order."], "values": {"band_gap_eV": 0.0}, "structure": {"cell": {"a": 7.084, "b": 7.443, "c": 10.447}, "sites": [["Ag", "4e", 0, 0.25, 0.6274], ["Cr", "4a", 0, 0, 0], ["Ta", "4c", 0.25, 0.25, 0.25], ["S", "8h", 0, 0.0174, 0.235], ["S", "8i", 0.225, 0.25, 0.0154]], "relaxed_in": "r²SCAN", "starting_structure": "a calculated one from the Alexandria database"}, "ground_state": {"method": "r²SCAN", "program": "dft", "energy_above_hull_meV_per_atom": 69, "band_gap_eV": 0.0, "band_gap_with_spin_orbit_eV": 0.0, "magnetic_order": "ferromagnetic"}, "notes_on_the_results": {"notes": ["Neither spin has a gap at the Fermi level in HSE06."]}, "run_times": {"this_property": ["HSE06 single point with band energies (14 atoms, 4×4×4 k-mesh, bands at 6 k-points, spin-polarised): 1.7 min on 16 vCPUs (AMD EPYC).", "HSE06 single point with band energies (14 atoms, 4×4×4 k-mesh, bands at 6 k-points, spin-polarised): 54 s on 32 vCPUs (AMD EPYC).", "PBEsol+U single point, 5 runs (14 atoms, 2×2×2 k-mesh, spin-polarised): 7 to 9 s each on 4 vCPUs (AMD EPYC), summing to 41 s.", "PBEsol+U search for the lowest filling of the orbitals (14 atoms, 2×2×2 k-mesh, spin-polarised, light settings): 50 s on 4 vCPUs (AMD EPYC).", "Together these used 63 vCPU-minutes."]}}